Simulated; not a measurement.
{"material": "amorphous La₀.₈Ga₀.₂O₁.₅ on 4H-SiC", "family": "amorphous insulators on GaN and silicon carbide", "design": {"channel": "4H-SiC", "host": "La", "guest": "Ga", "share": 0.2, "nitrogen": 0}, "what": "one cell of amorphous La₀.₈Ga₀.₂O₁.₅", "formula": "Ga8La32O60", "method": "Quenched from the melt with the learned potential PET-MAD, which also gave the vibrations, and relaxed with its cell in r²SCAN (our DFT code). The gap with vibrations is from one snapshot, so its difference from the gap at rest is noisy. A gap is at Γ. It passes over one filled level for every 20 anions, and up to as many empty ones that are spread over fewer than ten atoms. The optical permittivity is from r²SCAN in VASP.", "check_against_measurements": {"summary": "Barriers for holes were compared with 18 photoemission values from three groups, mostly of simple oxides on GaN. A change of insulator within one group's values was 0.63 eV off, against 1.03 eV for predicting no change, but among the metal oxides alone it was hardly better than predicting no change. Barriers for electrons failed the same check (1.6 eV off, no better than no change), and oxynitrides, the interface's own dipole and the other properties are unchecked.", "properties": {"barrier for holes": {"bar": "missed, with an error in a change of 0.63 eV, where 0.5 was allowed and predicting no change gives 1.03", "least_change_taken_as_resolved": "0.65 eV"}}, "failed": {"barrier for electrons": "an error in a change of 1.63 eV, against a bar of 0.50 and 1.60 for predicting no change"}}, "known_limit": "Against 12 measured cases on GaN and SiC, ten of this method's conduction edges were within about 0.8 eV, as often high as low. MgO's was about 3 eV too low, and that of an oxide of Al and Ti 1.5 eV too high. So a change in the barrier for electrons between insulators was no better than predicting none.", "caveats": ["By our own rule, a cell is partly crystallised if its cations' strongest Bragg peak is over half a perfect crystal's. Glassy ones have 0.15 to 0.4 of it, and some lie between.", "The hybrid's gaps of these glasses can miss those of real films by about 2 eV either way. Silica's is 9.9 eV against a measured 8.9 (Afanas'ev and Stesmans, 2000), and MgO's barriers on GaN are 2.3 eV for holes and 0.1 for electrons, against a measured 1.2 and 2.8 (Supardan and colleagues, 2019)."], "quench_ps": 14.4, "partly_crystallised": false, "density_g_cm3": 5.825, "optical_permittivity_zz": 3.953, "gap_ev": {"r2scan": 3.72, "hse06": 4.68, "dielectric_dependent_pbe0": 5.444, "dielectric_dependent_pbe0_with_vibrations": 5.213}, "cations": {"Ga": {"anions_around": 4.0, "median_bond_angstrom": 1.859}, "La": {"anions_around": 6.219, "median_bond_angstrom": 2.472}}, "largest_force_left_ev_angstrom": 0.058, "structure_from_learned_potential": {"lattice_angstrom": [[11.902, 0.0, 0.0], [0.0, 11.902, 0.0], [0.0, 0.0, 11.902]], "sites_fractional": [["O", 0.8638, 0.9741, 0.1167], ["La", 0.5219, 0.0161, 0.4197], ["La", 0.3358, 0.7601, 0.3259], ["O", 0.8066, 0.1931, 0.258], ["Ga", 0.1078, 0.6681, 0.1479], ["O", 0.1581, 0.0454, 0.5157], ["La", 0.7914, 0.0859, 0.9672], ["Ga", 0.9823, 0.5386, 0.668], ["O", 0.3885, 0.7896, 0.775], ["La", 0.2468, 0.4098, 0.7121], ["La", 0.9267, 0.634, 0.3453], ["O", 0.8742, 0.1326, 0.7994], ["O", 0.2597, 0.0549, 0.1234], ["O", 0.433, 0.4568, 0.6033], ["O", 0.037, 0.4056, 0.7293], ["La", 0.6861, 0.3007, 0.1382], ["O", 0.3426, 0.4868, 0.878], ["O", 0.8373, 0.3173, 0.9648], ["La", 0.0752, 0.9483, 0.1262], ["O", 0.5473, 0.6791, 0.9401], ["O", 0.4877, 0.8798, 0.0356], ["La", 0.636, 0.7471, 0.5104], ["O", 0.6101, 0.0278, 0.2463], ["O", 0.3818, 0.4279, 0.3371], ["O", 0.1708, 0.7926, 0.2093], ["O", 0.6662, 0.4863, 0.0786], ["O", 0.0441, 0.5675, 0.5234], ["O", 0.7476, 0.6199, 0.3914], ["O", 0.2083, 0.3205, 0.5419], ["La", 0.4847, 0.2491, 0.5846], ["La", 0.9028, 0.4966, 0.054], ["La", 0.9874, 0.2512, 0.2085], ["O", 0.8556, 0.4237, 0.2217], ["O", 0.0198, 0.8516, 0.9472], ["O", 0.1662, 0.6232, 0.0127], ["O", 0.1137, 0.5457, 0.2425], ["La", 0.3143, 0.8908, 0.607], ["O", 0.7438, 0.902, 0.8926], ["La", 0.0131, 0.9168, 0.4864], ["La", 0.785, 0.3079, 0.4196], ["O", 0.912, 0.8251, 0.3493], ["O", 0.6208, 0.2423, 0.7396], ["O", 0.9483, 0.6759, 0.1437], ["La", 0.0394, 0.2169, 0.5699], ["Ga", 0.4661, 0.3068, 0.29], ["O", 0.6285, 0.1644, 0.0083], ["La", 0.8227, 0.7316, 0.7584], ["La", 0.5395, 0.8862, 0.8496], ["Ga", 0.6521, 0.5635, 0.9477], ["O", 0.6636, 0.733, 0.1545], ["La", 0.2367, 0.1015, 0.3432], ["La", 0.7638, 0.0781, 0.6207], ["O", 0.2541, 0.2629, 0.9516], ["La", 0.2535, 0.4518, 0.0516], ["O", 0.0173, 0.6673, 0.7509], ["O", 0.8966, 0.081, 0.4842], ["La", 0.8167, 0.797, 0.0552], ["La", 0.4674, 0.0563, 0.1121], ["O", 0.6928, 0.9317, 0.4807], ["O", 0.8279, 0.5442, 0.6751], ["O", 0.2727, 0.5883, 0.444], ["O", 0.6061, 0.4648, 0.837], ["La", 0.771, 0.3646, 0.76], ["La", 0.1756, 0.418, 0.3736], ["O", 0.0018, 0.3109, 0.3951], ["O", 0.0493, 0.0629, 0.2793], ["Ga", 0.2024, 0.1873, 0.0749], ["O", 0.1948, 0.2752, 0.2087], ["La", 0.7977, 0.0014, 0.3086], ["Ga", 0.1772, 0.6465, 0.5515], ["La", 0.2937, 0.098, 0.7947], ["Ga", 0.4107, 0.5165, 0.4638], ["La", 0.0082, 0.9788, 0.8002], ["La", 0.5007, 0.2811, 0.8957], ["O", 0.7946, 0.6282, 0.93], ["O", 0.0676, 0.3942, 0.0339], ["O", 0.1757, 0.7914, 0.5008], ["O", 0.1108, 0.158, 0.7549], ["La", 0.4614, 0.6045, 0.7613], ["O", 0.448, 0.0716, 0.9032], ["O", 0.9031, 0.8986, 0.66], ["La", 0.1752, 0.73, 0.847], ["O", 0.4186, 0.1931, 0.3832], ["O", 0.436, 0.6637, 0.1832], ["O", 0.4586, 0.8326, 0.4893], ["O", 0.052, 0.1375, 0.0335], ["Ga", 0.5234, 0.741, 0.0848], ["O", 0.6133, 0.3636, 0.3168], ["O", 0.8419, 0.2777, 0.6025], ["O", 0.6492, 0.1755, 0.4945], ["O", 0.3779, 0.267, 0.7468], ["La", 0.6107, 0.5671, 0.2615], ["O", 0.1878, 0.9173, 0.7646], ["O", 0.2461, 0.6145, 0.686], ["La", 0.0248, 0.2729, 0.8863], ["O", 0.4709, 0.2787, 0.137], ["O", 0.6289, 0.7366, 0.7069], ["O", 0.509, 0.6233, 0.4201], ["O", 0.4162, 0.0583, 0.623], ["O", 0.3579, 0.9552, 0.3163]]}, "structure_after_r2scan": {"lattice_angstrom": [[11.865, -0.172, 0.136], [-0.172, 11.792, 0.319], [0.136, 0.319, 12.161]], "sites_fractional": [["O", 0.8679, 0.9694, 0.1097], ["La", 0.5409, 0.032, 0.39], ["La", 0.3472, 0.7651, 0.325], ["O", 0.8098, 0.2013, 0.2765], ["Ga", 0.1276, 0.672, 0.1365], ["O", 0.1674, 0.0471, 0.5048], ["La", 0.7475, 0.0627, 0.9807], ["Ga", 0.9754, 0.5473, 0.6638], ["O", 0.371, 0.7847, 0.7644], ["La", 0.2317, 0.4034, 0.7129], ["La", 0.9204, 0.6373, 0.3429], ["O", 0.8529, 0.142, 0.8287], ["O", 0.2555, 0.0531, 0.1327], ["O", 0.4313, 0.4563, 0.6069], ["O", 0.0173, 0.4141, 0.739], ["La", 0.6615, 0.2632, 0.1549], ["O", 0.3508, 0.4794, 0.8692], ["O", 0.8387, 0.2808, 0.0377], ["La", 0.0817, 0.9465, 0.1251], ["O", 0.5496, 0.6832, 0.9411], ["O", 0.5932, 0.9064, 0.0177], ["La", 0.6268, 0.7529, 0.502], ["O", 0.6365, 0.0477, 0.2205], ["O", 0.3832, 0.4232, 0.3489], ["O", 0.1835, 0.7944, 0.2049], ["O", 0.6451, 0.46, 0.0745], ["O", 0.0368, 0.5785, 0.5188], ["O", 0.7401, 0.6414, 0.389], ["O", 0.196, 0.3348, 0.544], ["La", 0.4781, 0.2356, 0.6032], ["La", 0.8764, 0.4882, 0.0727], ["La", 0.9868, 0.244, 0.1982], ["O", 0.8318, 0.4682, 0.2542], ["O", 0.0374, 0.8592, 0.9503], ["O", 0.1831, 0.6422, 0.9987], ["O", 0.1645, 0.5408, 0.2136], ["La", 0.3139, 0.9125, 0.5986], ["O", 0.7965, 0.8924, 0.8751], ["La", 0.0201, 0.9054, 0.5034], ["La", 0.7908, 0.3191, 0.416], ["O", 0.9313, 0.8307, 0.355], ["O", 0.6087, 0.2602, 0.7403], ["O", 0.969, 0.6659, 0.1431], ["La", 0.0411, 0.2133, 0.5642], ["Ga", 0.4609, 0.2968, 0.3217], ["O", 0.5848, 0.1719, 0.9974], ["La", 0.8051, 0.7271, 0.7517], ["La", 0.5137, 0.8923, 0.8306], ["Ga", 0.6466, 0.5609, 0.9529], ["O", 0.7005, 0.6978, 0.1311], ["La", 0.2436, 0.1029, 0.3293], ["La", 0.7635, 0.067, 0.6063], ["O", 0.2889, 0.2646, 0.9679], ["La", 0.2379, 0.4578, 0.0452], ["O", 0.0034, 0.6799, 0.7364], ["O", 0.9084, 0.0735, 0.4861], ["La", 0.8495, 0.7894, 0.0349], ["La", 0.4575, 0.0324, 0.1066], ["O", 0.6993, 0.9369, 0.4613], ["O", 0.8187, 0.5429, 0.6587], ["O", 0.2711, 0.5867, 0.4422], ["O", 0.6078, 0.478, 0.833], ["La", 0.7677, 0.3647, 0.7436], ["La", 0.176, 0.4213, 0.3657], ["O", 0.0026, 0.3151, 0.3859], ["O", 0.0424, 0.0668, 0.2685], ["Ga", 0.213, 0.1914, 0.0806], ["O", 0.1946, 0.2801, 0.2044], ["La", 0.824, 0.9975, 0.3032], ["Ga", 0.1781, 0.6455, 0.5466], ["La", 0.2728, 0.0916, 0.8223], ["Ga", 0.4069, 0.5146, 0.4683], ["La", 0.9822, 0.9796, 0.8055], ["La", 0.486, 0.3145, 0.8906], ["O", 0.7978, 0.6121, 0.9276], ["O", 0.0527, 0.4012, 0.029], ["O", 0.1894, 0.7948, 0.4983], ["O", 0.0981, 0.1705, 0.7609], ["La", 0.4569, 0.6048, 0.7545], ["O", 0.3884, 0.9876, 0.9306], ["O", 0.8914, 0.8997, 0.6572], ["La", 0.1691, 0.7387, 0.829], ["O", 0.4062, 0.1839, 0.425], ["O", 0.472, 0.7209, 0.1872], ["O", 0.4595, 0.8522, 0.4787], ["O", 0.0726, 0.1423, 0.027], ["Ga", 0.569, 0.7589, 0.0735], ["O", 0.6088, 0.3567, 0.3249], ["O", 0.8432, 0.269, 0.5993], ["O", 0.6421, 0.1709, 0.5013], ["O", 0.3608, 0.2594, 0.7537], ["La", 0.6185, 0.563, 0.2628], ["O", 0.1675, 0.9261, 0.7423], ["O", 0.2341, 0.6053, 0.682], ["La", 0.9964, 0.2687, 0.8949], ["O", 0.4564, 0.2226, 0.1944], ["O", 0.6167, 0.7472, 0.6957], ["O", 0.5032, 0.627, 0.4124], ["O", 0.4304, 0.0387, 0.6886], ["O", 0.3769, 0.9672, 0.2973]]}, "run_times": ["r²SCAN and HSE06 on the channel's crystal in our DFT code (8 atoms): 8 s on 16 vCPUs (Intel Xeon).", "melt, quench and vibrations of the glass with PET-MAD, 6 runs (100 atoms): 1,781 to 2,441 s each on 4 vCPUs (AMD EPYC).", "r²SCAN relaxation of the glass in our DFT code, 6 runs (100 atoms): 227 to 1,000 s each on 16 vCPUs (AMD EPYC, Intel Xeon).", "levels of the glass in our DFT code, once with HSE06 and twice with dielectric-dependent PBE0, 6 runs (100 atoms): 299 to 609 s each on 16 vCPUs (AMD EPYC).", "melt and quench of the insulator on the channel with PET-MAD, 10 runs (270 atoms): 786 to 2,167 s each on 16 vCPUs (AMD EPYC, Intel Xeon).", "r²SCAN relaxation of the stack in our DFT code, 10 runs (366 atoms): 319 to 1,070 s each on 16 vCPUs (AMD EPYC, Intel Xeon)."]}